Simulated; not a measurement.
{"formula": "Rb2Li14Pb3O14", "space_group": "Immm", "property": "point defect", "of": {"defect": "N on O's site", "site": ["O", "8l", 0, 0.187, 0.3728]}, "method": {"name": "DD-RSH-CAM supercell at one k-point, with the atoms held where r²SCAN left them after a search in PBEsol, and corrected for its size", "program": "VASP 6.6.1, with our DFT code for the band gap and the permittivities, and pydefect 0.10.1 for the correction", "known_error": "Four deep acceptors' levels were 0.4 to 1.2 eV deeper than measured."}, "notes": ["The remaining notes are on the crystal's structure and ground state.", "The gap in r²SCAN is typically 20 to 30% too narrow, by our tests."], "caution": "Some of these results are doubtful; see the notes after them.", "structure": {"cell": {"a": 7.27, "b": 7.958, "c": 12.837}, "sites": [["Rb", "4e", 0.2671, 0, 0], ["Li", "4g", 0, 0.3421, 0], ["Li", "8l", 0, 0.3547, 0.2688], ["Li", "16o", 0.2273, 0.344, 0.1345], ["Pb", "2c", 0.5, 0.5, 0], ["Pb", "4i", 0, 0, 0.228], ["O", "4f", 0.2048, 0.5, 0], ["O", "8l", 0, 0.187, 0.3728], ["O", "8l", 0, 0.2184, 0.1289], ["O", "8m", 0.2915, 0, 0.2497]], "relaxed_in": "r²SCAN", "starting_structure": "a calculated one from the Materials Project"}, "values": {"host_band_gap_eV": 5.01, "stable_charges": [3, 2, 1, 0, -1], "further_charges_may_be_stable": true, "transition_levels": [{"charges": "+3/+2", "above_valence_band_eV": 2.12, "below_conduction_band_eV": 2.89}, {"charges": "+2/+1", "above_valence_band_eV": 2.25, "below_conduction_band_eV": 2.76}, {"charges": "+1/0", "above_valence_band_eV": 2.36, "below_conduction_band_eV": 2.65}, {"charges": "0/-1", "above_valence_band_eV": 3.22, "below_conduction_band_eV": 1.79}]}, "ground_state": {"method": "r²SCAN", "program": "our DFT code", "energy_above_hull_meV_per_atom": 0, "magnetic_order": "none"}, "notes_on_the_results": {"notes": ["Charges from +3 to −1 were calculated, in a supercell of 132 atoms whose images lie 10.8 Å apart. There, at one mean-value k-point, away from Γ, VASP relaxed 21 defect structures with PBEsol, and then, with r²SCAN, the best at each charge that the defect held. A relaxation stops, often at its first step in the second functional, once it is predicted to gain under 4 meV more in the first or 8 meV in the second, and that gain is counted. One that runs out of steps may have up to 50 meV left. The size correction (after Kumagai and Oba) uses a static permittivity of 8.5 to 14.4 by axis. Of three sites it is on the one that is lowest at a charge of −1, by 0.32 and 0.56 eV in PBEsol. Its other charges were started only there, and on another site its levels may differ. Of the four sites that O has, only three were calculated.", "VASP then ran DD-RSH-CAM on five of the defect's structures and on the perfect cell, with the atoms held. Those are the states that were stable in r²SCAN or might become so, and the hybrid hasn't tested any other charge. The valence-band top is the perfect cell's highest level, moved by r²SCAN's step from its k-point to the true top, and the gap of 5.0 eV is DD-RSH-CAM's by our DFT code. These values leave out spin–orbit coupling, which widens the ground state's gap by 0.02 eV. DD-RSH-CAM's share of exact exchange falls from 100% at short range to 29% at long range, which is the inverse of the crystal's electronic permittivity, and is half way between at 0.4 Å.", "As the Fermi level rises through the gap, the defect's charge goes from +3 to +2, then +1, then 0, then −1. (+3/+2) lies 2.12 eV above the valence-band top and 2.89 eV below the conduction-band bottom. (+2/+1) lies 2.25 eV above the valence-band top and 2.76 eV below the conduction-band bottom. (+1/0) lies 2.36 eV above the valence-band top and 2.65 eV below the conduction-band bottom. (0/−1) lies 3.22 eV above the valence-band top and 1.79 eV below the conduction-band bottom.", "Counting from the valence-band top, the study from r²SCAN's energies, in HSE06's gap of 3.4 eV, has (+3/+2) at 0.77 eV; (+2/0) at 1.07 eV; (0/−1) at 1.92 eV. That puts (+3/+2) 2.65 eV, (+2/0) 2.36 eV and (0/−1) 1.51 eV below HSE06's conduction-band bottom.", "At a charge of −1, it has 3 Li at 1.92 to 2.05 Å and 2 Pb at 2.16 to 2.29 Å, where O had 3 Li at 1.89 to 2.00 Å and 2 Pb at 2.21 to 2.38 Å. At a charge of 0, with one unpaired electron and 76% of the atoms' spin on one N, it has 3 Li at 1.97 to 2.17 Å and 2 Pb at 2.22 to 2.42 Å, where O had 3 Li at 1.89 to 2.00 Å and 2 Pb at 2.21 to 2.38 Å. At a charge of +1, with two unpaired electrons and 82% of the atoms' spin on one N, it has 3 Li at 2.02 to 2.23 Å and 1 Pb at 2.34 Å, where O had 3 Li at 1.89 to 2.00 Å and 2 Pb at 2.21 to 2.38 Å (of which 1 Pb is now 2.71 Å away). At a charge of +2, with one unpaired electron and 63% of the atoms' spin on one N and one O, it has 1 O at 1.27 Å and 1 Pb at 2.32 Å, where O had 3 Li at 1.89 to 2.00 Å and 2 Pb at 2.21 to 2.38 Å (of which 3 Li are now 3.36 to 4.74 Å away and 1 Pb is now 2.61 Å away), and lies 3.0 Å off the site, and one O atom has moved 1.1 Å away from the defect's site. At a charge of +3, with two unpaired electrons and 80% of the atoms' spin on one N and one O, it has 1 O at 1.24 Å, where O had 3 Li at 1.89 to 2.00 Å and 2 Pb at 2.21 to 2.38 Å (of which 3 Li are now 3.52 to 4.78 Å away and 2 Pb are now 2.44 to 2.66 Å away), and lies 3.0 Å off the site, and one O atom has moved 1.1 Å away from the defect's site.", "At a charge of +2, DD-RSH-CAM leaves a force of 1.8 eV/Å, net of any in the perfect cell, on an atom, so that state might gain up to some tenths of an eV by relaxing.", "No charge more positive than +3 was calculated, though it may reach one, so a level may be missing. Each charge's spin was chosen at a k-point that splits degenerate levels, and in PBEsol unless another came close there, so a higher one may be the true one. At a charge of +2 and +3 it has moved so far that it is really an interstitial beside a vacancy. Only the nearest neighbours are listed, so longer bonds may be left out.", "The charges +2 and +1 are stable by 0.06 eV at most, which is within this method's error, so they may not all be stable. In our tests on nine oxides of Zn, Cd or main-group metals, DD-RSH-CAM's gap was always wider than the measured one, by 0.7 eV on average. So this gap may be too wide, and levels may lie nearer one edge or both than is given."]}, "run_times": {"this_property": ["Our DFT code, r²SCAN DFPT permittivity and Born charges with their ground state (33 atoms, 48 k-points, further k-points of its own for the field's response): 19 s on 16 vCPUs (AMD EPYC).", "Our DFT code, RPA@r²SCAN dielectric matrix at one q-point with its ground state (33 atoms, 3 k-points, 1,549 empty bands, 150 eV screening cutoff): 41 s on 16 vCPUs (AMD EPYC).", "Our DFT code, DD-RSH-CAM single point (33 atoms, 32 k-points): 3.8 min on 16 vCPUs (Intel Xeon).", "Our DFT code, DD-RSH-CAM's screened stand-in single point with band energies (33 atoms, 32 k-points, bands at 2 k-points): 4.5 min on 16 vCPUs (Intel Xeon).", "Our DFT code, r²SCAN single point (33 atoms, 32 k-points): 19 s on 4 vCPUs (AMD EPYC).", "Our DFT code, HSE06 single point with band energies (33 atoms, 32 k-points, bands at 2 k-points): 2.3 min on 16 vCPUs (AMD EPYC).", "Our DFT code, r²SCAN single point with band energies (33 atoms, 4×4×4 k-mesh, bands at 4 k-points): 7 s on 16 vCPUs (AMD EPYC).", "Our DFT code, r²SCAN DFPT Γ-point phonons, permittivity and Born charges with their ground state (33 atoms, 48 k-points, further k-points of its own for the field's response): 89 s on 16 vCPUs (AMD EPYC).", "pydefect, finite-size charge corrections, 27 runs: 2 to 3 s each on 4 vCPUs (AMD EPYC), summing to 67 s.", "Its runs, timed or not, include those on the perfect crystal, and the semilocal search for the defect's structures."]}}